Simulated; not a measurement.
{"formula": "Nb3WMo", "space_group": "C2/m", "property": "orbital make-up of the electronic states", "method": {"name": "r²SCAN, with Löwdin's projections of the states", "program": "our DFT code", "known_error": "In our tests on 61 crystals, our DFT code and VASP agreed within 0.05 eV on a centre and 1 point on a share nine times in ten, but another choice of orbitals often changes a share by 10 to 60% of itself, and typically moves a centre by 0.1 eV, or by 0.3 for an early metal's d and 0.7 for a metal's p."}, "notes": ["Our DFT code projects the states on free atoms' orbitals, made orthogonal by Löwdin's method, and our own script averages over energy, so counts and shares are approximate.", "A shell's centre is the mean energy of the middle 80% of its filled states, over all its element's atoms, and its marks are the means around their 10% and 90% points. Its count includes its share of the bonds, so a formally empty shell has one too.", "Energies are from the Fermi level, and states are counted down to −17 eV. A shell may have gaps between its marks, so its centre is a mean and needn't be a level. Weight in a distant band can pull a mark far out, and the centre too.", "Densities of states are of both spins, and are converged to about 5%, except beside narrow peaks and in dips. Those at the Fermi level are averaged over about 0.1 eV, so beside a steep edge they take in its tail.", "The rest of the states lies in shells that aren't named, such as most elements' outer s, or in no orbital, as between the atoms. Most metals' empty p shells aren't projected on, so their neighbours' counts and shares take in part of that weight.", "These states are calculated without spin–orbit coupling, which would split W 5d."], "caution": "The crystal's structure or ground state is in some doubt; see the notes after the results.", "structure": {"cell": {"a": 10.246, "b": 3.223, "c": 10.289, "beta": 90.86}, "sites": [["Nb", "4i", 0.1449, 0, 0.4515], ["Nb", "4i", 0.2485, 0, 0.7494], ["Nb", "4i", 0.3537, 0, 0.0478], ["W", "4i", 0.0487, 0, 0.1534], ["Mo", "4i", 0.4517, 0, 0.347]], "relaxed_in": "r²SCAN", "starting_structure": "a calculated one from the Alexandria database"}, "values": {"filled_shells": {"Nb 4d": {"electrons_per_atom": 4.2, "centre_eV": -1.93, "lower_mark_eV": -3.8, "upper_mark_eV": -0.4}, "W 5d": {"electrons_per_atom": 4.9, "centre_eV": -2.11, "lower_mark_eV": -3.8, "upper_mark_eV": -0.5}, "Mo 4d": {"electrons_per_atom": 5.3, "centre_eV": -2.07, "lower_mark_eV": -3.8, "upper_mark_eV": -0.6}}, "states_at_the_fermi_level_per_eV_per_atom": 0.73, "mean_states_per_eV_per_atom_in_ranges_from_the_fermi_level": {"−1.5 to 0 eV": 1.25, "−0.3 to 0 eV": 1.0, "0 to 0.3 eV": 0.59, "0 to 1.5 eV": 0.5}, "shares_at_the_fermi_level_percent": {"Nb 4d": 57, "W 5d": 13, "Mo 4d": 13, "the rest": 18}, "states_at_the_fermi_level_per_eV_per_atom_of_its_element": {"Nb 4d": 0.68, "W 5d": 0.48, "Mo 4d": 0.45}}, "ground_state": {"method": "r²SCAN", "program": "our DFT code", "energy_above_hull_meV_per_atom": 20, "magnetic_order": "none"}, "notes_on_the_results": {"notes": ["Within 1.5 eV of the Fermi level the density of states, per eV and atom and averaged over about 0.1 eV, is highest (1.57) at −0.70 eV. It stays above half of that from −2.38 to −0.03 eV, which reaches beyond those 1.5 eV. Within 1.5 eV of the Fermi level it is lowest (0.40) at +0.70 eV.", "The remaining notes are on the crystal's structure and ground state.", "Another structure of this formula, one from OQMD in space group C2/m too but with its atoms arranged differently, lies 16 meV per atom below the crystal."]}, "run_times": {"this_property": ["Our DFT code, r²SCAN single point with density of states (10 atoms, 576 k-points, 3,087-point k-mesh for the density of states): 48 s on 16 vCPUs (AMD EPYC)."]}}